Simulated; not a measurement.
{"formula": "BaBiCoO4", "space_group": "P-1", "property": "electric field gradients and quadrupole couplings", "method": {"name": "r²SCAN+U (U = 2.3 eV on Co)", "program": "dft", "known_error": "In our tests on 74 crystals, none a known magnet or with a U, 83 quadrupole couplings lay typically 10% from the measured ones, but small ones can be far off, and in four salts with nearly degenerate d orbitals Fe's Mössbauer splittings were mostly 1.6 to 3 times too large."}, "notes": ["The gradients are for atoms at rest. Vzz is the tensor's principal value of largest size. A coupling is the size of eQVzz/h, for the isotope's tabulated quadrupole moment Q (Stone, IAEA, INDC(NDS)-0833, 2021, and for Bi arXiv:2503.19488). A site's number counts its element's sites in the structure's order. The gradients are calculated with harder PAW data than usual, which can change the gradients at elements other than Bi by about a tenth.", "Spin–orbit coupling is left out, which can move the gradients at and beside Bi. In our tests it moved some heavy elements' by next to nothing, and Bi's in Bi₂Se₃ by over half.", "The gradients are those of the magnetic state, whose order, uneven filling of the orbitals or slight distortion can give a site a gradient or an asymmetry that the structure's symmetry forbids. Where it makes a site's atoms differ, the largest is given. An NQR line leaves out the hyperfine field of that order, which would split it.", "The remaining notes are on the crystal's structure and ground state.", "In our tests on oxides, the gap in r²SCAN with a U missed measured ones by 0.5 eV on average, and was about as often too wide as too narrow.", "r²SCAN+U can choose the wrong magnetic order, or give one to a crystal that really has none.", "With a U, an order of the d orbitals can distort a crystal far more than it really does."], "caution": "Some of these results are doubtful; see the notes after them.", "structure": {"cell": {"a": 5.491, "b": 6.892, "c": 7.671, "alpha": 65.92, "beta": 77.62, "gamma": 89.33}, "sites": [["Ba", "2i", 0.2457, 0.2387, 0.0244], ["Bi", "2i", 0.4058, 0.2322, 0.5298], ["Co", "2i", 0.1387, 0.6725, 0.2937], ["O", "2i", 0.0638, 0.0933, 0.7338], ["O", "2i", 0.2241, 0.5741, 0.1141], ["O", "2i", 0.2343, 0.5038, 0.5512], ["O", "2i", 0.438, 0.8711, 0.2309]], "relaxed_in": "r²SCAN+U (U = 2.3 eV on Co)", "starting_structure": "a calculated one from the Alexandria database"}, "values": {"sites": {"Ba": {"Vzz_1e21_V_per_m2": 12.9, "asymmetry": 0.71, "isotope": "137Ba", "quadrupole_coupling_size_MHz": 73.4, "highest_NQR_line_MHz": 39.7}, "Bi": {"Vzz_1e21_V_per_m2": -68.1, "asymmetry": 0.48, "Vzz_axis": "at 45° to its shortest bond (to O)", "isotope": "209Bi", "quadrupole_coupling_size_MHz": 695, "highest_NQR_line_MHz": 114}, "Co": {"Vzz_1e21_V_per_m2": 11.7, "asymmetry": 0.19, "isotope": "59Co", "quadrupole_coupling_size_MHz": 119, "highest_NQR_line_MHz": 25.4}, "O1": {"Vzz_1e21_V_per_m2": 5.38, "asymmetry": 0.65, "isotope": "17O", "quadrupole_coupling_size_MHz": 3.33, "highest_NQR_line_MHz": 0.932}, "O2": {"Vzz_1e21_V_per_m2": -1.35, "asymmetry": 0.88, "isotope": "17O", "quadrupole_coupling_size_MHz": 0.835, "highest_NQR_line_MHz": 0.225}, "O3": {"Vzz_1e21_V_per_m2": 4.45, "asymmetry": 0.43, "isotope": "17O", "quadrupole_coupling_size_MHz": 2.75, "highest_NQR_line_MHz": 0.799}, "O4": {"Vzz_1e21_V_per_m2": 7.03, "asymmetry": 0.44, "isotope": "17O", "quadrupole_coupling_size_MHz": 4.35, "highest_NQR_line_MHz": 1.26}}}, "ground_state": {"method": "r²SCAN+U", "program": "dft", "energy_above_hull_meV_per_atom": 92, "magnetic_order": "antiferromagnetic"}, "notes_on_the_results": {"notes": ["By Löwdin's projections, Bi's p orbital along the axis of Vzz holds 0.80 electrons, and the two across it 0.56 each on average. These counts move charge from anions to cations, so they compare only between sites with like neighbours, and to about 0.03 electron. In our tests such counts followed large changes of a gradient, but not always those of about 10%.", "Where the asymmetry is near 1, Vzz's sign and axis say little.", "The remaining notes are on the crystal's structure and ground state.", "The crystal's relaxation began in space group P2_1/m with 14 atoms in the primitive cell, and didn't keep that symmetry.", "The electrons with a U may settle in several states, and this is the lowest that a search found in this cell."]}, "run_times": {"this_property": ["r²SCAN+U single point with electric field gradients (28 atoms, 90 k-points, spin-polarised, 800 eV cutoff): 5.1 min on 16 vCPUs (AMD EPYC).", "r²SCAN+U single point (28 atoms, 90 k-points, spin-polarised): 77 s on 16 vCPUs (AMD EPYC).", "Together these used 1.7 vCPU-hours."]}}